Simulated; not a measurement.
{"formula": "C12H10BiI3N2", "space_group": "P-1", "property": "spin–orbit splittings at the band edges", "method": {"name": "r²SCAN with spin–orbit coupling", "program": "dft", "known_error": "In our tests on 11 semiconductors with no atom heavier than tellurium, r²SCAN's split-off energies were typically 5% under the measured ones (in Carrier and Wei, arXiv:cond-mat/0403409), while its gaps are usually too narrow, and its spin splittings have had only one test against measurement (Sakano et al., arXiv:1205.3005)."}, "notes": ["The bands, and so the gap, were made self-consistent with spin–orbit coupling, with no atom moved.", "The crystal has an inversion, which with time reversal keeps every level twofold, so no band's spins are split.", "Coordinates of k are in the reciprocal axes of the conventional cell.", "The remaining notes are on the crystal's structure and ground state.", "Without spin–orbit coupling, the gap in r²SCAN+rVV10 of a compound of Pb, Bi or Po can be far wider than the real one, as it is in PbTe and Bi₂Te₃.", "With spin–orbit coupling a gap in r²SCAN+rVV10 is usually too narrow, so it needn't be nearer the real one than the gap without."], "caution": "The crystal's structure or ground state is in some doubt; see the notes after the results.", "structure": {"cell": {"a": 8.984, "b": 9.62, "c": 10.696, "alpha": 66.94, "beta": 85.01, "gamma": 78.1}, "sites": [["N", "2i", 0.1226, 0.0969, 0.2276], ["N", "2i", 0.2093, 0.2665, 0.79], ["H", "2i", 0.0597, 0.7667, 0.7188], ["H", "2i", 0.0507, 0.343, 0.9118], ["H", "2i", 0.0909, 0.4197, 0.2854], ["H", "2i", 0.1983, 0.5252, 0.9308], ["H", "2i", 0.3188, 0.972, 0.1791], ["H", "2i", 0.3269, 0.4925, 0.2763], ["H", "2i", 0.3813, 0.2045, 0.6698], ["H", "2i", 0.4111, 0.6521, 0.8653], ["H", "2i", 0.4838, 0.1496, 0.1733], ["H", "2i", 0.4566, 0.624, 0.3198], ["C", "2i", 0.0604, 0.2206, 0.2554], ["C", "2i", 0.1449, 0.3249, 0.2565], ["C", "2i", 0.1604, 0.3546, 0.8616], ["C", "2i", 0.2433, 0.4557, 0.8722], ["C", "2i", 0.2722, 0.0745, 0.1993], ["C", "2i", 0.3005, 0.3044, 0.2256], ["C", "2i", 0.3455, 0.2764, 0.7279], ["C", "2i", 0.3637, 0.175, 0.1956], ["C", "2i", 0.385, 0.4679, 0.8072], ["C", "2i", 0.3871, 0.4134, 0.231], ["C", "2i", 0.4357, 0.3733, 0.7344], ["C", "2i", 0.47, 0.5768, 0.8158], ["Bi", "2i", 0.0363, 0.0948, 0.7638], ["I", "2i", 0.1534, 0.6573, 0.4554], ["I", "2i", 0.2083, 0.8196, 0.0196], ["I", "2i", 0.263, 0.9922, 0.5897]], "relaxed_in": "r²SCAN+rVV10", "starting_structure": "a measured one from the Crystallography Open Database"}, "values": {"r²SCAN_gap_without_the_coupling_eV": 2.13, "r²SCAN_gap_with_the_coupling_eV": 1.94, "valence_top_at": "near k = (−0.26, 0.33, 0.29)", "conduction_bottom_at": "near k = (0.23, 0.15, −0.06)", "valence_spin_splitting_meV": 0, "valence_spin_splitting_coefficient_α_eV_Å": 0, "conduction_spin_splitting_meV": 0, "conduction_spin_splitting_coefficient_α_eV_Å": 0}, "ground_state": {"method": "r²SCAN+rVV10", "program": "dft", "energy_above_hull_meV_per_atom": 204, "magnetic_order": "none"}, "notes_on_the_results": {"notes": ["Without the coupling, neither edge is a threefold level that lies clear of the other bands, so no split-off energy is given.", "The remaining notes are on the crystal's structure and ground state.", "The ground state's band edges weren't searched for again with spin–orbit coupling, so its gap with that may be too wide."]}, "run_times": {"this_property": ["r²SCAN single point, 2 runs (56 atoms): 8 s (12 k-points) and 29 s (60 k-points) on 16 vCPUs (AMD EPYC).", "r²SCAN single point with band energies, 3 runs (56 atoms, 12 k-points): from 17 s (bands at 15 k-points) to 40 s (bands at 62 k-points) on 16 vCPUs (AMD EPYC), summing to 97 s.", "r²SCAN+SOC single point with band energies (56 atoms, 12 k-points, with a search for the band edges over many further k-points): 37 s on 16 vCPUs (AMD EPYC).", "Together these used 46 vCPU-minutes."]}}